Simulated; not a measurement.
{"formula": "Mg2CuAgAs2", "space_group": "Pm", "property": "plasma frequency and Fermi velocity", "method": {"name": "r²SCAN", "program": "The DFT code and BoltzTraP2 26.3.1", "known_error": "In our tests on 28 metals, its plasma frequencies missed the measured ones by 13% in the median and were mostly too high, most of all in the magnets Fe and FeSn, at 1.7 and 2.6 times the measured."}, "notes": ["BoltzTraP2 interpolated the bands from 2616 irreducible k-points. The sums over the Fermi surface are at 300 K, without spin–orbit coupling. The plasma frequency is Drude's, unscreened. All electrons are taken to have one mean free path λ, which isn't calculated. Correlations that make electrons heavier are left out."], "caution": "Some of these results are doubtful; see the notes after them.", "values": {"plasma_frequency_eV": 0.62, "rms_fermi_velocity_1e5_m_per_s": 3.08, "resistivity_times_mean_free_path_1e-16_ohm_m2": 425, "lowest_plasma_frequency_eV": 0.48, "highest_plasma_frequency_eV": 0.74, "resistivity_times_mean_free_path_along_best_axis_1e-16_ohm_m2": 329, "resistivity_times_mean_free_path_along_worst_axis_1e-16_ohm_m2": 621}, "structure": {"cell": {"a": 7.507, "b": 4.221, "c": 14.158, "beta": 98.33}, "sites": [["Mg", "1a", 0, 0, 0], ["Mg", "1a", 0.2364, 0, 0.7431], ["Mg", "1a", 0.4697, 0, 0.4964], ["Mg", "1a", 0.7334, 0, 0.2419], ["Mg", "1b", -0.0124, 0.5, 0.5014], ["Mg", "1b", 0.2305, 0.5, 0.2376], ["Mg", "1b", 0.5041, 0.5, -0.0028], ["Mg", "1b", 0.777, 0.5, 0.7595], ["Cu", "1a", 0.1653, 0, 0.5608], ["Cu", "1a", 0.688, 0, 0.0571], ["Cu", "1a", 0.9483, 0, 0.8181], ["Cu", "1b", 0.1883, 0.5, 0.0537], ["Ag", "1a", 0.4193, 0, 0.306], ["Ag", "1b", 0.4416, 0.5, 0.8066], ["Ag", "1b", 0.6716, 0.5, 0.5693], ["Ag", "1b", 0.9255, 0.5, 0.3099], ["As", "1a", 0.1136, 0, 0.3818], ["As", "1a", 0.3675, 0, 0.1121], ["As", "1a", 0.6456, 0, 0.878], ["As", "1a", 0.881, 0, 0.6356], ["As", "1b", 0.1213, 0.5, 0.8769], ["As", "1b", 0.3399, 0.5, 0.6166], ["As", "1b", 0.6127, 0.5, 0.3752], ["As", "1b", 0.869, 0.5, 0.1157]], "relaxed_in": "r²SCAN", "starting_structure": "a calculated one from the Open Quantum Materials Database"}, "ground_state": {"method": "r²SCAN", "program": "dft", "energy_above_hull_meV_per_atom": 128, "magnetic_order": "none"}, "notes_on_the_results": {"notes": ["The plasma frequency is 0.74 eV along b, 0.60 at 25° from the normal to the bc plane and 0.48 along [10−1], with a root mean square of 0.62. On their own k-mesh, these sums have 0.028 states per eV and atom at the Fermi level.", "The resistivity times λ is 329 × 10⁻¹⁶ Ω m² along b, 416 at 25° from the normal to the bc plane and 621 along [10−1], with a harmonic mean of 425.", "In this method it has few carriers, whose number rests on a slight overlap of the bands, so these figures are only rough.", "The remaining notes are on the crystal's structure and ground state.", "The ground state's bands, in r²SCAN, touch or overlap only slightly, and that functional can close a real gap."]}, "run_times": {"this_property": ["r²SCAN single point with band energies, 13 runs (24 atoms, 120 k-points): from 26 s (bands at 55 k-points) to 9.2 min (bands at 483 k-points) on 16 vCPUs, summing to 56 min.", "BoltzTraP2, band interpolation and Boltzmann transport, 5 runs (24 atoms): from 2 s (6 bands, 55 irreducible k-points) to 31 s (7 bands, 2,616 irreducible k-points) on 4 vCPUs (AMD EPYC), summing to 41 s.", "Together these used 15 vCPU-hours."]}}